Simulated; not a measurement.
{"formula": "ZnSnO3", "space_group": "R-3", "property": "point defect", "of": {"defect": "Zn on Sn's site"}, "method": {"name": "r²SCAN supercell at one k-point, searched from several starting structures in PBEsol, corrected for its size, and set against HSE06's band edges", "program": "VASP 6.6.1, with our DFT code for the band edges and the permittivity, our DFT code for the search for higher spins, and pydefect 0.10.1 for the correction", "known_error": "This sort of defect wasn't checked systematically, but donors' levels deeper than 0.1 eV were 0.4 eV from measured ones on average, and anion vacancies' 0.6 eV; formation energies were 0.5 eV off for Schottky and Frenkel pairs, nearly all in halides, and a like calculation of neutral oxygen vacancies was 0.8 eV off."}, "notes": ["Charges from +2 to −2 were calculated, in a supercell of 80 atoms whose images lie 10.6 Å apart. There, at one mean-value k-point, away from Γ, VASP relaxed 19 defect structures with PBEsol, and then, with r²SCAN, the best at each charge that the defect held. A relaxation stops, often at its first step in the second functional, once it is predicted to gain under 4 meV more in the first or 8 meV in the second, and that gain is counted. One that runs out of steps may have up to 50 meV left. The size correction (after Kumagai and Oba) uses a static permittivity of 11.8 to 17.7 by axis.", "The remaining notes are on the crystal's structure and ground state.", "A real form can lie above another if it is made at high pressure or temperature. DFT can also misrank two forms, as r²SCAN puts rutile above anatase, and hcp Co above bcc.", "The gap of an oxide of Zn, Cd, In or tetravalent Sn in r²SCAN is often half the real one."], "caution": "Some of these results are doubtful; see the notes after them.", "structure": {"cell": {"a": 5.3, "c": 14.058}, "sites": [["Zn", "6c", 0, 0, 0.1351], ["Sn", "6c", 0, 0, 0.3503], ["O", "18f", 0.0074, 0.3061, 0.2519]], "relaxed_in": "r²SCAN", "starting_structure": "a calculated one from the Materials Project"}, "values": {"host_band_gap_eV": 3.35, "stable_charges": null, "transition_levels": [{"charges": "+2/0", "above_valence_band_eV": null, "below_conduction_band_eV": null}, {"charges": "0/-1", "above_valence_band_eV": null, "below_conduction_band_eV": null}, {"charges": "-1/-2", "above_valence_band_eV": null, "below_conduction_band_eV": null}], "formation_energy_with_fermi_level_at_valence_band_top_eV": {"+2": null, "+1": 3.17, "0": null, "-1": null, "-2": 6.31}, "formation_energy_with_fermi_level_in_mid_gap_eV": null, "growth_for_these_energies": {"favours_the_defect": "most", "chemical_potentials_from_elements_at_0_K_eV": {"Zn": -2.17, "Sn": -3.41}, "in_equilibrium_with": ["the phases into which the crystal would decompose, in its place", "O₂ gas at 1000 K and 1 bar", "solid SnO₂ from the Materials Project", "solid ZnO from the Materials Project"]}, "opposite_growth": {"chemical_potentials_from_elements_at_0_K_eV": {"Zn": -0.47, "Sn": 0.0}, "in_equilibrium_with": ["the phases into which the crystal would decompose, in its place", "elemental Sn", "solid SnO₂ from the Materials Project", "solid ZnO from the Materials Project"], "adds_to_formation_energy_eV": 1.7}, "unpaired_electrons": {"+2": null, "0": 2, "-1": 1, "-2": 0}}, "ground_state": {"method": "r²SCAN", "program": "our DFT code", "energy_above_hull_meV_per_atom": 55, "magnetic_order": "none"}, "notes_on_the_results": {"notes": ["Aligned by the mean electrostatic potential, HSE06's valence-band top lies 0.91 eV below r²SCAN's, and its conduction-band bottom 0.24 eV above r²SCAN's, whose gap is 2.21 eV with the supercell's settings. These values leave out spin–orbit coupling, which hardly changes the ground state's gap. Unless it is said below, a deep level stays put while those edges move, so its depth changes by that edge's shift.", "At a charge of −2, it has 6 O at 2.02 to 2.26 Å, where Sn had 6 O at 2.04 to 2.12 Å. At a charge of −1, with one unpaired electron and 61% of the atoms' spin on four O and one Zn, it has 6 O at 2.02 to 2.17 Å, where Sn had 6 O at 2.04 to 2.12 Å. At a charge of 0, with two unpaired electrons and 72% of the atoms' spin on six O and one Zn, it has 6 O at 2.02 to 2.10 Å, where Sn had 6 O at 2.04 to 2.12 Å. At a charge of +2, it has 4 O at 1.83 to 2.07 Å, where Sn had 6 O at 2.04 to 2.12 Å (of which 2 O are now 2.88 Å away), and lies 0.8 Å off the site, and one O atom has moved 1.5 Å off its site, and two O have formed a bond of 1.44 Å.", "These energies put the crystal 55 meV per atom above its competing phases of other formulas, so it is taken as level with them, which narrows the chemical potentials' range or fixes them.", "Where a closed shell's last filled and first empty orbitals lay close in energy and were at least partly localised, our DFT code relaxed it in r²SCAN both without spin and as a triplet. For the charge of +2, where they lay 0.11 eV apart, the triplet was then relaxed in VASP too, and there it lies 0.65 eV higher than the closed shell once the spread carriers have moved with the band edges (0.27 eV lower before). So the spin at +2 is unsure in r²SCAN. No state with opposed spins and no net moment was sought.", "For the charge of +2 the higher spin is passed over only for how its spread carriers are counted. With the true, wider gap the defect might hold them otherwise than in r²SCAN, and that spin might then be the lower. So the energy at a charge of +2 turns on that, and isn't settled. That leaves the list of stable charges and the level (+2/0) unsettled.", "The following capture's numbers are only for information, and aren't settled, since the energy of one of its two charges isn't. At a charge of −2 the defect can capture a hole from the valence-band top, which frees 1.79 eV. The energy that the atoms then give to phonons is uncertain, since before they move the captured carrier may lie partly in a band, so it isn't given, and nor is what follows from it. Any error in HSE06's gap passes into these energies. The hole is taken from its band's edge, though by this method it first traps itself in this crystal, by 0.32 eV, which would lower the zero-phonon line by as much.", "This method gives each carrier all of its band edge's move from r²SCAN to HSE06, or none of it, though a carrier may really take a part. Carriers that several atoms near the defect share are given none, which may leave the calculated state too low at a charge of +2, +1, 0 and −1. So the energy at a charge of +2, 0 or −1 turns on that, and isn't settled. That leaves the list of stable charges and the levels (+2/0), (0/−1) and (−1/−2) unsettled.", "These numbers aren't settled, and are only for information. The charges that came out stable are +2, 0, −1 and −2. With the Fermi level at the valence-band top, the formation energy came out at 2.60 eV at a charge of +2, 3.07 eV at 0 and 4.52 eV at −1. Counted from the valence-band top, the runs put the level (+2/0) at 0.23 eV, the level (0/−1) at 1.45 eV and the level (−1/−2) at 1.79 eV. In mid-gap the formation energy came out at 2.84 eV.", "O₂ is taken as no richer than at 1000 K and 1 bar, and all else is at 0 K. With the Fermi level less than 0.20 eV below the conduction-band bottom its energy is below zero, so it would form until it had pushed the Fermi level back. No growth is in equilibrium with so unstable a crystal. Its own atoms' chemical potentials are on average 0.06 eV higher than those that are used, and one element's may be many times that, which would shift the formation energies, but not the levels.", "By this method, the last hole at a charge of +2 is bound hardly more deeply, if at all, than one that traps itself in the perfect crystal, which gains 0.32 eV with its self-interaction avoided. So it may belong or pass to the host, and that charge may not be stable. Each charge's spin was chosen at a k-point that splits degenerate levels, and in PBEsol unless another came close there or a triplet was run as above, so a higher one may be the true one. This Zn has no valence electron left to give once the defect's charge is −2, so at +2 the further holes are on the host's atoms. Only the nearest neighbours are listed, so longer bonds may be left out. HSE06 often makes so wide a gap too narrow, by a few tenths of an eV or, in the widest, by over 2 eV, so levels may lie further from one edge or both than is given, and one just inside the true gap may be missed. The edges' error also passes into the formation energies of charged states, and of those with a shallow or localised carrier.", "The remaining notes are on the crystal's structure and ground state.", "Another structure of this formula, one from the Materials Project in space group R3c, lies 23 meV per atom below the crystal."]}, "run_times": {"this_property": ["Our DFT code, r²SCAN single point (10 atoms, 98 k-points): 5 s on 4 vCPUs (AMD EPYC).", "Our DFT code, HSE06 single point with band energies (10 atoms, 98 k-points, bands at 1 k-point): 27 s on 16 vCPUs (AMD EPYC).", "Our DFT code, r²SCAN single point with band energies (10 atoms, 196 k-points, bands at 4 k-points): 8 s on 4 vCPUs (AMD EPYC).", "Our DFT code, r²SCAN DFPT Γ-point phonons, permittivity and Born charges with their ground state (10 atoms, 5×5×5 k-mesh, further k-points of its own for the field's response): 19 s on 16 vCPUs (AMD EPYC).", "pydefect, finite-size charge corrections, 31 runs: 2 to 5 s each on 4 vCPUs, summing to 81 s.", "Our DFT code, r²SCAN relaxation of a supercell's atoms, to compare its spins, 2 runs (80 atoms, 1 k-point): 89 s (3 steps) and 7.9 min (spin-polarised, 4 steps) on 4 vCPUs (Intel Xeon).", "Its runs, timed or not, include those on the perfect crystal, and any on an element, but not those behind its hull of competing phases."]}}